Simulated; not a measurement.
{"formula": "CuTiF6", "space_group": "P-1", "property": "orbital make-up of the electronic states", "method": {"name": "r²SCAN+U (U = 3 eV on Cu and 1.4 eV on Ti), with Löwdin's projections of the states", "program": "our DFT code", "known_error": "In our tests on eleven compounds of Cr to Ni, VASP's U, which acts on other orbitals than our DFT code's, gave the d states 1 to 9 points more of the valence edge, in one made the lowest empty state another band's, and moved the d states' centre up by up to 0.4 eV and the anion's p down by up to 0.6 in the five where those were compared, while another choice of orbitals often changes a share by 10 to 60% of itself."}, "notes": ["Our DFT code projects the states on free atoms' orbitals, made orthogonal by Löwdin's method, and our own script averages over energy, so counts and shares are approximate.", "A shell's centre is the mean energy of the middle 80% of its filled states, over all its element's atoms, and its marks are the means around their 10% and 90% points. Its count includes its share of the bonds, so a formally empty shell has one too.", "What a shell has below the lowest energy that is counted, as in the 2s bands of N, O and F, is left out, so its count can be short.", "Energies are from the valence-band top, and states are counted down to −12 eV. A shell may have gaps between its marks, so its centre is a mean and needn't be a level. Weight in a distant band can pull a mark far out, and the centre too.", "The U lowers the filled states of the shell that it acts on and raises the empty ones, so these figures depend on its size.", "The shares of the highest filled and the lowest empty state are means over any states that are degenerate with them. Those within 0.3 eV can differ, since a flatter band nearby can outweigh that state.", "The rest of the states lies in shells that aren't named, such as most elements' outer s, or in no orbital, as between the atoms. Most metals' empty p shells aren't projected on, so their neighbours' counts and shares take in part of that weight.", "The remaining notes are on the crystal's structure and ground state.", "In our tests on five chlorides and bromides, the gap in r²SCAN with a U was up to 1.5 eV too narrow. We have tested no fluoride, whose gap may be several eV too narrow.", "r²SCAN+U can choose the wrong magnetic order, or give one to a crystal that really has none."], "caution": "The crystal's structure or ground state is in some doubt; see the notes after the results.", "structure": {"cell": {"a": 5.006, "b": 5.098, "c": 5.302, "alpha": 62.53, "beta": 89.9, "gamma": 61.62}, "sites": [["Cu", "1a", 0, 0, 0], ["Ti", "1f", 0.5, 0, 0.5], ["F", "2i", 0.1439, 0.1121, 0.2507], ["F", "2i", 0.2498, 0.119, 0.7427], ["F", "2i", 0.3959, 0.4553, 0.2712]], "relaxed_in": "r²SCAN+U (U = 3 eV on Cu and 1.4 eV on Ti)", "starting_structure": "a calculated one from the Materials Project"}, "values": {"filled_shells": {"Cu 3d": {"electrons_per_atom": 9.0, "centre_eV": -2.71, "lower_mark_eV": -5.1, "upper_mark_eV": -0.7}, "Ti 3d": {"electrons_per_atom": 1.7, "centre_eV": -3.87, "lower_mark_eV": -5.3, "upper_mark_eV": -2.2}, "F 2p": {"electrons_per_atom": 5.6, "centre_eV": -2.86, "lower_mark_eV": -4.8, "upper_mark_eV": -1.4}}, "shares_within_0.3_eV_of_the_valence_band_top_percent": {"Cu 3d": 62, "F 2p": 34, "Ti 3d": 2, "the rest": 3}, "shares_within_0.3_eV_of_the_conduction_band_bottom_percent": {"Cu 3d": 76, "F 2p": 12, "Ti 3d": 8, "the rest": 4}, "shares_of_the_highest_filled_state_percent": {"Cu 3d": 61, "F 2p": 36, "the rest": 2}, "shares_of_the_lowest_empty_state_percent": {"Cu 3d": 74, "Ti 3d": 12, "F 2p": 10, "the rest": 4}}, "ground_state": {"method": "r²SCAN+U", "program": "our DFT code", "energy_above_hull_meV_per_atom": 0, "magnetic_order": "antiferromagnetic"}, "notes_on_the_results": {"notes": ["The remaining notes are on the crystal's structure and ground state.", "The electrons with a U may settle in several states, and this is the lowest that a search found in this cell."]}, "run_times": {"this_property": ["Our DFT code, r²SCAN+U single point with density of states (16 atoms, 108 k-points, 1,008-point k-mesh for the density of states, spin-polarised): 50 s on 16 vCPUs (AMD EPYC)."]}}